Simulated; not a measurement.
{"series": "Knocking atoms off a rearranged form of amorphous SiO₂ with OH, then modified (added HCl: 4 in the cell, or 2.8 per nm²), along the normal", "what_changes": "the kicked atoms", "about": "These values are gathered from the members' own records, and the series may have further members that aren't given here. A pair of members is compared in the methods that have both. The methods disagree on it if two put it in opposite orders, each by more than any stated margin, and it's otherwise too close to tell if one is within that margin. Signs are counted likewise. A percentage is null where the mean size is within the margin. Agreement between methods doesn't show that they're right.", "quantities": [{"quantity": "the least kick that takes it off, in eV", "methods_and_checks": ["Molecular dynamics in r²SCAN in VASP, on few k-points, with each threshold found to within 3%. Where surfaces are compared, each has one site, chosen for its few bonds to the host, and beside a foreign atom if any is. It needn't be the easiest site. A group's atoms all get the same velocity, and the threshold for a recoil of just one of them could be quite different. A sample was searched again in other functionals. Three thresholds in r²SCAN were checked against electron-beam damage. A threshold's largest part is the energy to free an atom, which was checked by 24 elements' cohesive energies, without zero-point or spin–orbit terms. In r²SCAN those are a mean of 0.36 eV (6%) off, and the differences between elements 0.51 eV (25%), of which 94% have the right sign. The three thresholds meet the marks that were set beforehand, and those differences miss theirs, of 20%. Neither check has a surface of this sort, so it's unchecked."], "members": [{"member": "Cl from atom 98, with 0 bonds to the rest", "note": "HCl leaves. Its own record lists doubts.", "r²SCAN": 1.9}, {"member": "H₃O from atom 90, with 0 bonds to the rest", "note": "H₂O, with HCl behind it, leaves. A weaker kick tears the group apart, so this doesn't show how strongly its leading atom is held. Its own record lists doubts.", "r²SCAN": 2.23}]}, {"quantity": "the frozen removal energy, in eV", "methods_and_checks": ["In VASP, on few k-points. The energy to take the kicked atoms far away with every atom frozen, theirs and the slab's, as single points on the r²SCAN structure. The slab and the free atoms are each neutral, and each the lowest that a few starting spins led to. The other methods start from r²SCAN's electronic states, and only rVV10 has long-range dispersion. Nothing relaxes, so it's more than a desorption energy. It can't be measured."], "members": [{"member": "Cl from atom 98, with 0 bonds to the rest", "note": "Its own record lists doubts.", "r²SCAN": 5.65, "r²SCAN+rVV10": 5.72, "PBEsol": 5.88, "RPBE": 5.3, "HSE06": 5.66}, {"member": "H₃O from atom 90, with 0 bonds to the rest", "note": "Its own record lists doubts.", "r²SCAN": 6.91, "r²SCAN+rVV10": 7.01, "PBEsol": 6.79, "RPBE": 6.05, "HSE06": 7.13}], "agreement": {"margin": 0.1, "all methods": {"on_each_member's_sign": {"agree": 2, "disagree": 0}, "on_each_pair's_order": {"agree": 1, "disagree": 0}}, "r²SCAN+rVV10 against r²SCAN": {"on_each_member's_sign": {"agree": 2, "disagree": 0}, "on_each_pair's_order": {"agree": 1, "disagree": 0}, "mean_difference": 0.085, "mean_absolute_difference_as_percent_of_the_mean_size": 1.4, "mean_absolute_difference_in_changes_between_members_as_percent_of_their_mean_size": 2.4}, "PBEsol against r²SCAN": {"on_each_member's_sign": {"agree": 2, "disagree": 0}, "on_each_pair's_order": {"agree": 1, "disagree": 0}, "mean_difference": 0.055, "mean_absolute_difference_as_percent_of_the_mean_size": 2.8, "mean_absolute_difference_in_changes_between_members_as_percent_of_their_mean_size": 27.8}, "RPBE against r²SCAN": {"on_each_member's_sign": {"agree": 2, "disagree": 0}, "on_each_pair's_order": {"agree": 1, "disagree": 0}, "mean_difference": -0.605, "mean_absolute_difference_as_percent_of_the_mean_size": 9.6, "mean_absolute_difference_in_changes_between_members_as_percent_of_their_mean_size": 40.5}, "HSE06 against r²SCAN": {"on_each_member's_sign": {"agree": 2, "disagree": 0}, "on_each_pair's_order": {"agree": 1, "disagree": 0}, "mean_difference": 0.115, "mean_absolute_difference_as_percent_of_the_mean_size": 1.8, "mean_absolute_difference_in_changes_between_members_as_percent_of_their_mean_size": 16.7}}}]}